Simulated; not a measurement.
{"formula": "Cu2ZnSiSeS3", "space_group": "Cm", "property": "lattice thermal conductivity", "of": {"temperature_K": 300}, "method": {"name": "the phonons' Boltzmann equation with three-phonon, four-phonon and isotope scattering, and wave-like tunnelling between branches, on forces from r²SCAN", "program": "The DFT code, phono3py 4.13 and FourPhonon 1.3, with our own scripts for the force constants", "known_error": "In our test of r²SCAN near 300 K on 44 crystals that are bonded in three dimensions, it lay typically 13% above single crystals' measured values and 50% above polycrystals', and one in ten was off by a factor of 2."}, "notes": ["Se and S are ordered here on sites with like surroundings, over which a real sample may mix them at random. The conductivity is the ordered model's. Scattering by disorder is left out, so the disordered alloy's may be several times lower, above all where it mixes unlike masses.", "The conductivity is a mean over directions, for the perfect lattice as it is at 0 K, whether or not that survives to this temperature.", "The force constants were fitted to the forces in 178 randomly displaced supercells, with Born charges found by perturbation theory with r²SCAN.", "The strongest bonds set the cubic forces' share, which says little of a loosely held atom.", "The carriers' medians are weighted by the heat that each mode carries, and that of the free path needn't be the product of the other two. These medians follow whichever modes still carry the heat, so more scattering can raise them.", "Branches are counted from the lowest at each wavevector.", "The phonons' mesh has 1,458 wavevectors, and a listed mode's share of the heat is that of all its equivalent wavevectors together. The modes nearest Γ also stand for the longer waves that the mesh misses, so their shares, and those of the lowest frequencies, depend on the mesh.", "Tunnelling between branches is in the conductivity, and is left out of the shares of the heat and of the medians.", "The grains' walls are taken to scatter every phonon. The values by axis within one grain have the bulk crystal's tunnelling.", "Wavevectors q are in the reciprocal axes of the conventional cell. After ≡ comes the shortest equivalent one.", "The remaining notes are on the crystal's structure and ground state.", "r²SCAN puts Cu's and Ag's filled d levels too high, so such a compound's gap is typically 0.6 to 1.1 eV too narrow, and can close."], "values": {"conductivity_W_per_m_K": 6.8, "conductivity_by_axis_W_per_m_K": {"a": 7.4, "b": 6.5, "c": 6.7}, "principal_conductivities_W_per_m_K": [6.5, 6.5, 7.4], "isotopically_pure_conductivity_W_per_m_K": 6.9, "conductivity_in_100_nm_grains_W_per_m_K": 2.6, "conductivity_by_axis_within_one_100_nm_grain_W_per_m_K": {"a": 2.9, "b": 2.7, "c": 2.5}, "frequency_below_which_heat_is_carried_in_100_nm_grains_cm-1": {"50%": 49, "90%": 96}, "percent_of_heat_by_the_lowest_three_branches_in_100_nm_grains": 86, "lattice_thermal_diffusivity_mm2_per_s": 3.4, "isochoric_heat_capacity_MJ_per_m3_K": 1.98, "heat_carriers": {"median_free_path_nm": 160, "median_speed_km_per_s": 2.8, "median_lifetime_ps": 59, "percent_of_heat_capacity_that_carries_half_the_heat": 0.23}, "frequency_below_which_heat_is_carried_cm-1": {"50%": 36, "90%": 65}, "percent_of_heat_by_frequency_cm-1": {"0 to 20": 16, "20 to 30": 18, "30 to 40": 21, "40 to 50": 21, "50 to 60": 10, "60 to 70": 8, "70 to 80": 1, "80 to 90": 1, "over 90": 4}, "percent_of_heat_by_branch": {"1": 38, "2": 30, "3": 26, "4": 0, "5": 0, "6": 1, "7 to 24": 3}, "modes_that_carry_the_most_heat": [{"branch": 3, "at": "q = (1/9, 1/9, −1/9)", "equivalent_wavevectors": 4, "frequency_cm-1": 42, "speed_km_per_s": 5.1, "lifetime_ps": 85, "percent_of_heat": 3.9}, {"branch": 1, "at": "q = (0, 1/9, 0)", "equivalent_wavevectors": 2, "frequency_cm-1": 11, "speed_km_per_s": 2.2, "lifetime_ps": 790, "percent_of_heat": 3.6}, {"branch": 3, "at": "q = (1/9, 1/9, 0)", "equivalent_wavevectors": 4, "frequency_cm-1": 42, "speed_km_per_s": 5.1, "lifetime_ps": 72, "percent_of_heat": 3.3}, {"branch": 1, "at": "q = (1/9, 0, −1/9)", "equivalent_wavevectors": 2, "frequency_cm-1": 15, "speed_km_per_s": 2.5, "lifetime_ps": 450, "percent_of_heat": 3.2}, {"branch": 3, "at": "q = (1/9, 0, 0)", "equivalent_wavevectors": 2, "frequency_cm-1": 35, "speed_km_per_s": 5.7, "lifetime_ps": 89, "percent_of_heat": 3.1}, {"branch": 3, "at": "q = (1/9, 0, −1/9)", "equivalent_wavevectors": 2, "frequency_cm-1": 35, "speed_km_per_s": 5.6, "lifetime_ps": 88, "percent_of_heat": 3.0}, {"branch": 1, "at": "q = (1/9, 1/9, 0)", "equivalent_wavevectors": 4, "frequency_cm-1": 21, "speed_km_per_s": 3.1, "lifetime_ps": 160, "percent_of_heat": 2.7}, {"branch": 1, "at": "q = (1/9, 1/9, −1/9)", "equivalent_wavevectors": 4, "frequency_cm-1": 20, "speed_km_per_s": 3.2, "lifetime_ps": 140, "percent_of_heat": 2.6}], "heat_capacity_weighted_anharmonic_linewidth_percent_of_frequency": 2.5, "cubic_forces_at_classical_thermal_displacements_percent_of_harmonic": 20, "four_phonon_percent_of_heat_carrying_phonons_scattering": 13, "tunnelling_percent_of_conductivity": 2}, "structure": {"cell": {"a": 7.52, "b": 7.457, "c": 6.494, "beta": 125}, "sites": [["Cu", "4b", 0, 0.2341, 0], ["Zn", "2a", 0.4942, 0, 0.4802], ["Si", "2a", 0.9834, 0, 0.4815], ["Se", "2a", 0.3543, 0, 0.7406], ["S", "2a", 0.8759, 0, 0.7255], ["S", "4b", 0.3677, 0.2673, 0.2394]], "relaxed_in": "r²SCAN", "starting_structure": "a calculated one from the Open Quantum Materials Database"}, "ground_state": {"method": "r²SCAN", "program": "dft", "energy_above_hull_meV_per_atom": 10, "magnetic_order": "none"}, "notes_on_the_results": {"notes": ["The direction of the lowest principal value lies 5° from the normal to a and b.", "The conductivity would be 15% higher without four-phonon scattering, and unchanged in the relaxation-time approximation.", "Our own correction for the longest sound waves, which phono3py's mesh samples poorly, gives 19% of the conductivity.", "Tunnelling isn't calculated again for the mean values without four-phonon scattering, with one isotope of each element and in grains, but is held at 0.12 W/(m K).", "By the fitted force constants, the lowest optical mode at Γ is 78 cm⁻¹, with 45% of its kinetic energy on Cu, 30% on Zn, 14% on Se and 11% on S; and the lowest mode of the waves that double the cell, at the zone-boundary point q = (1, 0, 0) ≡ (0, 1, 0), is 58 cm⁻¹, moving the atoms mostly along b, with 66% of its kinetic energy on Cu and 26% on Se.", "A separate calculation of its harmonic spectrum, by frozen waves, found no imaginary mode at its own wavevectors."]}, "run_times": {"this_property": ["Drawing of randomly displaced supercells: 1 s on 4 vCPUs (Intel Xeon).", "r²SCAN single point, 52 runs: from 11 s (40 atoms, 12 k-points) to 22 s (40 atoms, 24 k-points) on 16 vCPUs (AMD EPYC), summing to 11 min.", "r²SCAN single point, 130 runs: from 16 s (24 atoms, 12 k-points) to 36 s (40 atoms, 9 k-points) on 4 vCPUs (AMD EPYC), summing to 59 min.", "r²SCAN DFPT permittivity and Born charges with their ground state (8 atoms, 147 k-points, further k-points of its own for the field's response): 48 s on 16 vCPUs (AMD EPYC).", "phono3py and FourPhonon, phonon Boltzmann transport with three-phonon scattering and randomly sampled four-phonon processes, after a fit of force constants to given forces (8 atoms, 1,458 three-phonon q-points): 6.3 min on 16 vCPUs (AMD EPYC).", "Together these used 8.9 vCPU-hours."]}}